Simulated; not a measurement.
{"subject": "A step of wet etching: the Si–O bond of Si(OH)₂F–OSi(OH)₃, attacked in water by water, with 2 further water molecules", "context": "The cluster is a free molecule that stands for one site of SiO₂, with no lattice to hold it. The etchant is met in rinses and every aqueous bath. Clusters and etchants are crossed systematically, so this needn't be a workable etch, and one step's rate isn't a film's etch rate.", "cluster_smiles": "O[Si](O)(O)[O:2][Si:1](O)(O)F", "etchant_smiles": "[OH2:3]", "numbered_atoms": "1 is the centre, 2 leaves it, and 3 or an atom like it attacks. Protons on N, O, S and halogens are free to move, so the names are of the starting forms.", "total_charge": 0, "method": {"search": "A learned potential (OrbMol-v2), with a correction for the solvent that we fitted to DFT, searched at random for the complexes, intermediates and saddles, with protons passing directly or by way of the other molecules. It kept only paths on which the named etchant breaks the named bond, though a water may bind the centre too, and which leave the cluster's other bonds whole. So an attack by another of the molecules, on another bond or on a capping group may be faster. Most of that search ran on a quicker network that we taught to copy the potential, which then refined the lowest. All structures are closed shells, so no path by way of radicals, or of the solid's own electrons and holes, was searched.", "structures_and_vibrations": "B3LYP-D4 in PySCF, in a C-PCM continuum of water with SMD's radii (but at least 2 Å for metals), then converged the lowest candidates, followed each saddle downhill to both its ends by relaxations in short steps, and gave the vibrations, by differences of its forces. Its basis is def2-SVP on H to F, and def2-TZVP on heavier atoms without the main groups' f functions, with diffuse functions on N, chalcogens and halogens. Every structure, vibration and energy here is from DFT or beyond. ", "energies": "Final energies are single points by PySCF, in the def2-TZVPD basis with density fitting, in SMD's continuum of water at 25 °C, with SMD18's radii for Br and I and at least 2 Å for each metal. Elements past Kr have def2's scalar-relativistic core potentials, and there is no other relativity, no spin–orbit coupling and no counterpoise correction. The second continuum is C-PCM, with 1.2 times the van der Waals radii (1.32 Å for H, and at least 2.4 Å for metals) and no surface tensions. The values in a vacuum are on the same structures. There most ions with two or more negative charges don't bind their last electrons, which only the basis holds in. CCSD(T) is a composite estimate of its basis limit in a vacuum, with ωB97M-V's solvation energy added: Hartree–Fock in quadruple zeta, MP2's correlation extrapolated from triple and quadruple zeta (both by PySCF), and Psi4's DLPNO-CCSD(T) less its local MP2 in triple zeta, with its normal cut-offs, but for a tight one on pairs and looser ones on triples. The bases are jun-cc-pV(n+d)Z for H, B to F and Al to Cl, cc-pwCVnZ for the d block, and aug-cc-pwCVnZ less its highest diffuse shell for the heavier p block, with core potentials from Cu on. The d block's outer cores and the heavier p block's d shells are correlated, and other cores are frozen. On 14 small reactions of ours, the local approximation was 0.014 eV (0.6% of their mean size) from canonical CCSD(T) on average, and at most 0.04 eV (3%), and bound every complex a little too weakly.", "charges_and_bond_orders": "Charges, Wiberg's bond orders (both in intrinsic atomic orbitals) and frontier levels are ωB97M-V's in SMD. Atoms are numbered by their lines in that point's own structure, and angles are in degrees.", "free_energies": "A free energy adds to each method's energy the zero-point and thermal terms of a rigid rotor and harmonic oscillator, with Grimme's free-rotor entropy for soft modes, at 1 mol/L. Each state is the lowest arrangement that was found for it, with no symmetry number or entropy of conformers, so values are for one bond. Changes of conformer and of hydrogen bonds, the moves of protons away from an intermediate's centre or within the reactants' and products' complexes, and a metal's uptake of water are all taken to be fast.", "barriers_and_rates": "The barrier is the largest rise in free energy along the path, from the separate reactants, their complex, or any intermediate that is reached before that rise's top. B3LYP-D4, with estimated thermal terms, judges which minima off the path are so reached. But where such a minimum seemed deep enough to raise the barrier, and its way in lay within about 30 kJ/mol of that top, ωB97M-V at 25 °C settles it for all methods. Every method's barrier is along the path that is lowest by ωB97M-V, which needn't be its own lowest. Rates are Eyring's, with no tunnelling or recrossing. The continuum is that of pure water at 25 °C at every temperature, which is a rough stand-in for a hot or concentrated bath, and its own entropy is counted in the energy. Bringing molecules together costs a gas's entropy here, so a barrier from the separate reactants probably grows too fast with temperature, by roughly 15 kJ/mol in 100 K, and these rates give no reliable activation energy."}, "known_errors": "These calculations missed their check against measurements, in every method. On 31 measured rates of molecules in water, ωB97M-V's barriers are 13 kJ/mol (17%) off on average, which is over a hundredfold in rate. It orders 49 of 53 clearly different pairs of molecules' rates rightly, but its differences are about as far off as the measured ones are large. Against 19 etch rates of Si, Ge and their compounds, each taken as one site's barrier, it's 27 kJ/mol (30%) off, and orders only 16 of 21 clear pairs rightly, so it doesn't predict selectivities. Its 22 activation energies are 30 kJ/mol (51%) too low on average. No molecule tested an oxidation, fluoride's attack on Si, or any bond of Si or Ge but Si–O, and nothing tested HfO₂, ZrO₂, a low-k film or any III–V compound but AlN. For Si–O bonds, ωB97M-V's barriers are 13 kJ/mol (19%) too high on average for four methylsiloxanes with H₃O⁺ and OH⁻, but 30 (30%) too low against six etch rates of silica. In our own tests, three new searches in place of the one, with an earlier and less thorough way of following them up, moved 102 barriers by 4 kJ/mol (6%) on average, 13 of them by over 10, and by at most 26. Converging and vibrating the structures again in a triple-zeta basis on every atom moved 21 smaller cases' barriers by 1.2 kJ/mol (1.4%) on average, and by at most 4. The forces leave out the grid's response. Adding it, on a finer grid, moved 34 structures' free energies by 0.3 kJ/mol on average (0.4% of a typical barrier), and by at most 3.", "separate_reactants": {"about": "The zero of every level is the cluster alone at 1 mol/L, and the etchant together with its waters at 18.4 mol/L, which is pure water's 55.3 shared among such clusters, each in the continuum.", "cluster": {"centre": "Si6", "centre's_charge": 2.04, "centre's_neighbours": [{"atoms": "Si6–O5", "group": "O(Si), which leaves", "length_ang": 1.609, "bond_order": 0.73, "charge": -1.03, "hydrogen_bonds_accepted": 0}, {"atoms": "Si6–O7", "group": "OH", "length_ang": 1.621, "bond_order": 0.78, "charge": -0.91, "hydrogen_bonds_accepted": 0, "angle_from_the_leaving_atom": 114}, {"atoms": "Si6–O8", "group": "OH", "length_ang": 1.618, "bond_order": 0.78, "charge": -0.91, "hydrogen_bonds_accepted": 0, "angle_from_the_leaving_atom": 109}, {"atoms": "Si6–F9", "group": "F", "length_ang": 1.608, "bond_order": 0.63, "charge": -0.58, "hydrogen_bonds_accepted": 0, "angle_from_the_leaving_atom": 106}], "highest_filled_eV": -11.588, "lowest_empty_eV": 0.46, "imaginary_modes_counted_as_real_per_cm": ["20i"]}, "etchant_with_its_waters": {"molecules": "3 H₂O", "highest_filled_eV": -11.383}}, "mechanism": "associative: the centre takes a new group, and the bond breaks afterwards", "lowest_path_found": [{"point": "the reactants' complex", "molecules": "Si₂H₅O₆F + 3 H₂O", "free_energy_at_25_C_kJ_per_mol": {"ωB97M-V": 3.3, "PBE0-D3(BJ)": -4.3, "r²SCAN-D4": -5.7, "LC-ωPBE-D3(BJ)": 6.5, "CCSD(T)": 6.4, "ωB97M-V in C-PCM": 2.1}, "energy_without_thermal_terms_by_ωB97M-V_kJ_per_mol": -65.7, "centre": "Si6", "centre's_charge": 2.01, "centre's_neighbours": [{"atoms": "Si6–O5", "group": "O(Si), which leaves", "length_ang": 1.615, "bond_order": 0.72, "charge": -1.03, "hydrogen_bonds_accepted": 0}, {"atoms": "Si6–O7", "group": "OH", "length_ang": 1.619, "bond_order": 0.79, "charge": -0.94, "hydrogen_bonds_accepted": 0, "angle_from_the_leaving_atom": 112}, {"atoms": "Si6–O8", "group": "OH", "length_ang": 1.619, "bond_order": 0.79, "charge": -0.94, "hydrogen_bonds_accepted": 0, "angle_from_the_leaving_atom": 112}, {"atoms": "Si6–F9", "group": "F", "length_ang": 1.608, "bond_order": 0.62, "charge": -0.59, "hydrogen_bonds_accepted": 0, "angle_from_the_leaving_atom": 107}]}, {"point": "saddle 1", "what": "Between the two ends of its descents, Si6–O12 forms.", "unstable_mode_per_cm": "149i", "that_mode_mostly_changes": ["Si6–O12"], "free_energy_at_25_C_kJ_per_mol": {"ωB97M-V": 29.1, "PBE0-D3(BJ)": 31.2, "r²SCAN-D4": 26.2, "LC-ωPBE-D3(BJ)": 34.5, "CCSD(T)": 36.5, "ωB97M-V in C-PCM": 31.0}, "energy_without_thermal_terms_by_ωB97M-V_kJ_per_mol": -39.0, "centre": "Si6", "centre's_charge": 1.96, "centre's_neighbours": [{"atoms": "Si6–O5", "group": "O(Si), which leaves", "length_ang": 1.627, "bond_order": 0.7, "charge": -1.03, "hydrogen_bonds_accepted": 0}, {"atoms": "Si6–O7", "group": "OH", "length_ang": 1.641, "bond_order": 0.75, "charge": -0.91, "hydrogen_bonds_accepted": 0, "angle_from_the_leaving_atom": 117}, {"atoms": "Si6–O8", "group": "OH", "length_ang": 1.647, "bond_order": 0.73, "charge": -0.92, "hydrogen_bonds_accepted": 0, "angle_from_the_leaving_atom": 117}, {"atoms": "Si6–F9", "group": "F", "length_ang": 1.652, "bond_order": 0.56, "charge": -0.62, "hydrogen_bonds_accepted": 0, "angle_from_the_leaving_atom": 99}, {"atoms": "Si6–O12", "group": "OH₂", "length_ang": 2.244, "bond_order": 0.22, "charge": -0.75, "hydrogen_bonds_accepted": 0, "angle_from_the_leaving_atom": 86}]}, {"point": "intermediate 1", "what": "an adduct", "molecules": "Si₂H₇O₇F + 2 H₂O", "free_energy_at_25_C_kJ_per_mol": {"ωB97M-V": 28.9, "PBE0-D3(BJ)": 29.4, "r²SCAN-D4": 24.8, "LC-ωPBE-D3(BJ)": 31.6, "CCSD(T)": 36.5, "ωB97M-V in C-PCM": 33.7}, "energy_without_thermal_terms_by_ωB97M-V_kJ_per_mol": -43.4, "centre": "Si6", "centre's_charge": 1.94, "centre's_neighbours": [{"atoms": "Si6–O5", "group": "O(Si), which leaves", "length_ang": 1.644, "bond_order": 0.68, "charge": -1.03, "hydrogen_bonds_accepted": 0}, {"atoms": "Si6–O7", "group": "OH", "length_ang": 1.662, "bond_order": 0.72, "charge": -0.92, "hydrogen_bonds_accepted": 0, "angle_from_the_leaving_atom": 117}, {"atoms": "Si6–O8", "group": "OH", "length_ang": 1.662, "bond_order": 0.72, "charge": -0.92, "hydrogen_bonds_accepted": 0, "angle_from_the_leaving_atom": 117}, {"atoms": "Si6–F9", "group": "F", "length_ang": 1.697, "bond_order": 0.52, "charge": -0.64, "hydrogen_bonds_accepted": 0, "angle_from_the_leaving_atom": 94}, {"atoms": "Si6–O12", "group": "OH₂", "length_ang": 1.929, "bond_order": 0.37, "charge": -0.71, "hydrogen_bonds_accepted": 0, "angle_from_the_leaving_atom": 92}]}, {"point": "saddle 2", "what": "Between the two ends of its descents, H19 moves from O12 to O10.", "unstable_mode_per_cm": "444i", "that_mode_mostly_changes": ["O12–H19", "O10–H19"], "free_energy_at_25_C_kJ_per_mol": {"ωB97M-V": 50.9, "PBE0-D3(BJ)": 44.9, "r²SCAN-D4": 37.5, "LC-ωPBE-D3(BJ)": 48.4, "CCSD(T)": 61.3, "ωB97M-V in C-PCM": 52.9}, "energy_without_thermal_terms_by_ωB97M-V_kJ_per_mol": -11.2, "note": "By ωB97M-V, with the thermal terms, it lies under a neighbouring minimum, and so is no barrier from that side.", "centre": "Si6", "centre's_charge": 1.94, "centre's_neighbours": [{"atoms": "Si6–O5", "group": "O(Si), which leaves", "length_ang": 1.728, "bond_order": 0.56, "charge": -1.05, "hydrogen_bonds_accepted": 0}, {"atoms": "Si6–O7", "group": "OH", "length_ang": 1.67, "bond_order": 0.71, "charge": -0.92, "hydrogen_bonds_accepted": 0, "angle_from_the_leaving_atom": 94}, {"atoms": "Si6–O8", "group": "OH", "length_ang": 1.682, "bond_order": 0.68, "charge": -0.89, "hydrogen_bonds_accepted": 1, "angle_from_the_leaving_atom": 92}, {"atoms": "Si6–F9", "group": "F", "length_ang": 1.717, "bond_order": 0.49, "charge": -0.66, "hydrogen_bonds_accepted": 0, "angle_from_the_leaving_atom": 175}, {"atoms": "Si6–O12", "group": "OH", "length_ang": 1.739, "bond_order": 0.56, "charge": -0.77, "hydrogen_bonds_accepted": 1, "angle_from_the_leaving_atom": 88}], "other_changing_bonds": [{"atoms": "O10–H19", "length_ang": 1.206, "bond_order": 0.42}, {"atoms": "O12–H19", "length_ang": 1.207, "bond_order": 0.41}], "other_imaginary_modes_counted_as_real_per_cm": ["39i"]}, {"point": "intermediate 2", "what": "an adduct", "molecules": "Si₂H₆O₇F⁻ + H₃O⁺ + H₂O", "free_energy_at_25_C_kJ_per_mol": {"ωB97M-V": 59.0, "PBE0-D3(BJ)": 54.5, "r²SCAN-D4": 46.2, "LC-ωPBE-D3(BJ)": 58.7, "CCSD(T)": 70.8, "ωB97M-V in C-PCM": 61.6}, "energy_without_thermal_terms_by_ωB97M-V_kJ_per_mol": -18.1, "centre": "Si6", "centre's_charge": 1.92, "centre's_neighbours": [{"atoms": "Si6–O5", "group": "O(Si), which leaves", "length_ang": 1.723, "bond_order": 0.55, "charge": -1.04, "hydrogen_bonds_accepted": 0}, {"atoms": "Si6–O7", "group": "OH", "length_ang": 1.691, "bond_order": 0.66, "charge": -0.89, "hydrogen_bonds_accepted": 1, "angle_from_the_leaving_atom": 90}, {"atoms": "Si6–O8", "group": "OH", "length_ang": 1.674, "bond_order": 0.72, "charge": -0.92, "hydrogen_bonds_accepted": 0, "angle_from_the_leaving_atom": 92}, {"atoms": "Si6–F9", "group": "F", "length_ang": 1.749, "bond_order": 0.48, "charge": -0.66, "hydrogen_bonds_accepted": 0, "angle_from_the_leaving_atom": 178}, {"atoms": "Si6–O10", "group": "OH", "length_ang": 1.711, "bond_order": 0.62, "charge": -0.86, "hydrogen_bonds_accepted": 1, "angle_from_the_leaving_atom": 90}]}, {"point": "saddle 3", "what": "Between the two ends of its descents, H21 moves from O11 to O5.", "unstable_mode_per_cm": "521i", "that_mode_mostly_changes": ["O5–H21", "O11–H21"], "free_energy_at_25_C_kJ_per_mol": {"ωB97M-V": 54.9, "PBE0-D3(BJ)": 51.7, "r²SCAN-D4": 42.5, "LC-ωPBE-D3(BJ)": 53.9, "CCSD(T)": 68.4, "ωB97M-V in C-PCM": 57.7}, "energy_without_thermal_terms_by_ωB97M-V_kJ_per_mol": -10.4, "note": "By ωB97M-V, with the thermal terms, it lies under a neighbouring minimum, and so is no barrier from that side.", "centre": "Si6", "centre's_charge": 1.92, "centre's_neighbours": [{"atoms": "Si6–O5", "group": "O(Si), which leaves", "length_ang": 1.84, "bond_order": 0.42, "charge": -0.93, "hydrogen_bonds_accepted": 1}, {"atoms": "Si6–O7", "group": "OH", "length_ang": 1.666, "bond_order": 0.72, "charge": -0.92, "hydrogen_bonds_accepted": 0, "angle_from_the_leaving_atom": 88}, {"atoms": "Si6–O8", "group": "OH", "length_ang": 1.673, "bond_order": 0.69, "charge": -0.9, "hydrogen_bonds_accepted": 0, "angle_from_the_leaving_atom": 86}, {"atoms": "Si6–F9", "group": "F", "length_ang": 1.714, "bond_order": 0.51, "charge": -0.65, "hydrogen_bonds_accepted": 0, "angle_from_the_leaving_atom": 178}, {"atoms": "Si6–O12", "group": "OH", "length_ang": 1.68, "bond_order": 0.68, "charge": -0.88, "hydrogen_bonds_accepted": 1, "angle_from_the_leaving_atom": 89}], "other_changing_bonds": [{"atoms": "O5–H21", "length_ang": 1.21, "bond_order": 0.4}, {"atoms": "O11–H21", "length_ang": 1.204, "bond_order": 0.42}]}, {"point": "intermediate 3", "what": "an adduct", "molecules": "Si₂H₇O₇F + 2 H₂O", "free_energy_at_25_C_kJ_per_mol": {"ωB97M-V": 48.2, "PBE0-D3(BJ)": 48.6, "r²SCAN-D4": 41.8, "LC-ωPBE-D3(BJ)": 50.0, "CCSD(T)": 58.4, "ωB97M-V in C-PCM": 47.0}, "energy_without_thermal_terms_by_ωB97M-V_kJ_per_mol": -18.1, "centre": "Si6", "centre's_charge": 1.93, "centre's_neighbours": [{"atoms": "Si6–O5", "group": "OH(Si), which leaves", "length_ang": 1.916, "bond_order": 0.36, "charge": -0.86, "hydrogen_bonds_accepted": 0}, {"atoms": "Si6–O7", "group": "OH", "length_ang": 1.662, "bond_order": 0.7, "charge": -0.9, "hydrogen_bonds_accepted": 0, "angle_from_the_leaving_atom": 85}, {"atoms": "Si6–O8", "group": "OH", "length_ang": 1.658, "bond_order": 0.72, "charge": -0.92, "hydrogen_bonds_accepted": 0, "angle_from_the_leaving_atom": 86}, {"atoms": "Si6–F9", "group": "F", "length_ang": 1.694, "bond_order": 0.53, "charge": -0.64, "hydrogen_bonds_accepted": 0, "angle_from_the_leaving_atom": 179}, {"atoms": "Si6–O11", "group": "OH", "length_ang": 1.671, "bond_order": 0.69, "charge": -0.88, "hydrogen_bonds_accepted": 1, "angle_from_the_leaving_atom": 86}], "imaginary_modes_counted_as_real_per_cm": ["33i"]}, {"point": "saddle 4", "what": "Between the two ends of its descents, Si6–O5 breaks.", "unstable_mode_per_cm": "124i", "that_mode_mostly_changes": ["O5–Si6"], "free_energy_at_25_C_kJ_per_mol": {"ωB97M-V": 49.4, "PBE0-D3(BJ)": 50.1, "r²SCAN-D4": 44.2, "LC-ωPBE-D3(BJ)": 53.5, "CCSD(T)": 59.0, "ωB97M-V in C-PCM": 48.6}, "energy_without_thermal_terms_by_ωB97M-V_kJ_per_mol": -15.8, "centre": "Si6", "centre's_charge": 1.96, "centre's_neighbours": [{"atoms": "Si6–O5", "group": "OH(Si), which leaves", "length_ang": 2.209, "bond_order": 0.22, "charge": -0.88, "hydrogen_bonds_accepted": 0}, {"atoms": "Si6–O7", "group": "OH", "length_ang": 1.65, "bond_order": 0.71, "charge": -0.89, "hydrogen_bonds_accepted": 1, "angle_from_the_leaving_atom": 82}, {"atoms": "Si6–O8", "group": "OH", "length_ang": 1.638, "bond_order": 0.76, "charge": -0.91, "hydrogen_bonds_accepted": 0, "angle_from_the_leaving_atom": 83}, {"atoms": "Si6–F9", "group": "F", "length_ang": 1.649, "bond_order": 0.57, "charge": -0.62, "hydrogen_bonds_accepted": 0, "angle_from_the_leaving_atom": 179}, {"atoms": "Si6–O11", "group": "OH", "length_ang": 1.654, "bond_order": 0.71, "charge": -0.88, "hydrogen_bonds_accepted": 1, "angle_from_the_leaving_atom": 81}]}, {"point": "the products' complex", "molecules": "SiH₄O₄ + SiH₃O₃F + 2 H₂O", "free_energy_at_25_C_kJ_per_mol": {"ωB97M-V": 19.9, "PBE0-D3(BJ)": 12.8, "r²SCAN-D4": 10.3, "LC-ωPBE-D3(BJ)": 23.4, "CCSD(T)": 24.8, "ωB97M-V in C-PCM": 20.3}, "energy_without_thermal_terms_by_ωB97M-V_kJ_per_mol": -47.7, "centre": "Si6", "centre's_charge": 2.01, "centre's_neighbours": [{"atoms": "Si6–O5", "group": "OH(Si), which leaves", "length_ang": 4.366, "bond_order": 0, "charge": -0.94, "hydrogen_bonds_accepted": 0}, {"atoms": "Si6–O7", "group": "OH", "length_ang": 1.641, "bond_order": 0.72, "charge": -0.89, "hydrogen_bonds_accepted": 1}, {"atoms": "Si6–O8", "group": "OH", "length_ang": 1.616, "bond_order": 0.79, "charge": -0.93, "hydrogen_bonds_accepted": 0}, {"atoms": "Si6–F9", "group": "F", "length_ang": 1.605, "bond_order": 0.62, "charge": -0.59, "hydrogen_bonds_accepted": 0}, {"atoms": "Si6–O11", "group": "OH", "length_ang": 1.615, "bond_order": 0.8, "charge": -0.94, "hydrogen_bonds_accepted": 0}]}], "barrier": {"at_25_C_kJ_per_mol": {"ωB97M-V": 59.0, "PBE0-D3(BJ)": 58.8, "r²SCAN-D4": 51.9, "LC-ωPBE-D3(BJ)": 58.7, "CCSD(T)": 70.8, "ωB97M-V in C-PCM": 61.6}, "range_over_the_methods_kJ_per_mol": 18.9, "that_range_as_percent_of_ωB97M-V's_barrier": 32, "by_ωB97M-V_it_runs": "from the separate reactants to intermediate 2", "its_parts_by_ωB97M-V_kJ_per_mol": {"energy_in_a_vacuum": -43.2, "the_continuum": 25.1, "zero_point_energy": 21.6, "thermal_enthalpy": -9.5, "minus_T_times_entropy": 64.9}, "the_same_rise_by_the_structures'_B3LYP-D4_kJ_per_mol": 54.1}, "rates": [{"celsius": 25, "barrier_by_ωB97M-V_kJ_per_mol": 59.0, "log10_of_the_rate_per_second_in_pure_water": {"ωB97M-V": 2.5, "PBE0-D3(BJ)": 2.5, "r²SCAN-D4": 3.7, "LC-ωPBE-D3(BJ)": 2.5, "CCSD(T)": 0.4, "ωB97M-V in C-PCM": 2.0}}, {"celsius": 80, "barrier_by_ωB97M-V_kJ_per_mol": 70.7, "log10_of_the_rate_per_second_in_pure_water": {"ωB97M-V": 2.4, "PBE0-D3(BJ)": 3.1, "r²SCAN-D4": 4.3, "LC-ωPBE-D3(BJ)": 2.4, "CCSD(T)": 0.7, "ωB97M-V in C-PCM": 2.0}}, {"celsius": 160, "barrier_by_ωB97M-V_kJ_per_mol": 87.8, "log10_of_the_rate_per_second_in_pure_water": {"ωB97M-V": 2.4, "PBE0-D3(BJ)": 2.9, "r²SCAN-D4": 3.9, "LC-ωPBE-D3(BJ)": 2.4, "CCSD(T)": 0.9, "ωB97M-V in C-PCM": 2.0}}], "another_path": {"mechanism": "associative: the centre takes a new group, and the bond breaks afterwards", "points": ["the reactants' complex", "saddle 1", "intermediate 1", "saddle 2", "intermediate 2", {"point": "saddle 5", "what": "Between the two ends of its descents, Si6–O5 breaks and H22 moves from O12 to O5.", "unstable_mode_per_cm": "553i", "that_mode_mostly_changes": ["O5–H22", "O12–H22"], "free_energy_at_25_C_kJ_per_mol": {"ωB97M-V": 58.4, "PBE0-D3(BJ)": 54.8, "r²SCAN-D4": 46.6, "LC-ωPBE-D3(BJ)": 57.4, "CCSD(T)": 71.3, "ωB97M-V in C-PCM": 65.9}, "energy_without_thermal_terms_by_ωB97M-V_kJ_per_mol": -4.0, "note": "By ωB97M-V, with the thermal terms, it lies under a neighbouring minimum, and so is no barrier from that side.", "centre": "Si6", "centre's_charge": 1.93, "centre's_neighbours": [{"atoms": "Si6–O5", "group": "O(Si), which leaves", "length_ang": 1.926, "bond_order": 0.38, "charge": -0.94, "hydrogen_bonds_accepted": 1}, {"atoms": "Si6–O7", "group": "OH", "length_ang": 1.673, "bond_order": 0.68, "charge": -0.9, "hydrogen_bonds_accepted": 0, "angle_from_the_leaving_atom": 85}, {"atoms": "Si6–O8", "group": "OH", "length_ang": 1.664, "bond_order": 0.72, "charge": -0.92, "hydrogen_bonds_accepted": 0, "angle_from_the_leaving_atom": 89}, {"atoms": "Si6–F9", "group": "F", "length_ang": 1.683, "bond_order": 0.52, "charge": -0.65, "hydrogen_bonds_accepted": 0, "angle_from_the_leaving_atom": 179}, {"atoms": "Si6–O10", "group": "OH", "length_ang": 1.664, "bond_order": 0.72, "charge": -0.92, "hydrogen_bonds_accepted": 0, "angle_from_the_leaving_atom": 89}], "other_changing_bonds": [{"atoms": "O5–H22", "length_ang": 1.225, "bond_order": 0.39}, {"atoms": "O12–H22", "length_ang": 1.19, "bond_order": 0.43}]}, "the products' complex"], "barrier_at_25_C_kJ_per_mol": {"ωB97M-V": 59.0, "PBE0-D3(BJ)": 59.1, "r²SCAN-D4": 52.3, "LC-ωPBE-D3(BJ)": 58.7, "CCSD(T)": 71.3, "ωB97M-V in C-PCM": 65.9}}, "net_reaction": {"about": "That bond's reaction with the neutral reagent, between separate molecules in the continuum with no explicit water, each at 1 mol/L but for water, which is pure. Against eight measured equilibria, ωB97M-V's net reactions are 28 kJ/mol (109%) too favourable for the four in which HF replaces a borate's OH, and 6 (47%) off on average for the rest.", "smiles": "O + O[Si](O)(O)O[Si](O)(O)F >> O[Si](O)(O)F + O[Si](O)(O)O", "free_energy_at_25_C_kJ_per_mol": {"ωB97M-V": 1.9, "PBE0-D3(BJ)": 2.2, "r²SCAN-D4": 1.5, "LC-ωPBE-D3(BJ)": 3.6, "CCSD(T)": 3.9, "ωB97M-V in C-PCM": 2.9}, "energy_without_thermal_terms_by_ωB97M-V_kJ_per_mol": 19.5}, "other_saddles_or_held_points": {"about": "These are the structures' own B3LYP-D4 energies, with no thermal terms, above the reactants' complex. None is on the paths above.", "list": [{"between": ["intermediate 3", "intermediate 1"], "is_a_saddle": true, "energy_kJ_per_mol": 88.3, "changing_bonds_ang": ["O–H 1.34", "O–H 1.11", "O–H 1.72"]}, {"between": ["the products' complex", "intermediate 1"], "is_a_saddle": true, "energy_kJ_per_mol": 88.7, "changing_bonds_ang": ["O–Si 1.85", "O–H 1.34", "O–H 1.11", "O–H 1.74"]}]}, "starts_in_the_search": 10954, "series": ["Si–OSi(OH)₃, with OH or F on the centre, in which what changes is the number of F groups on the centre", "M(OH)₂F–OM(OH)₃, in which what changes is the element M", "Si(OH)₂F–OSi(OH)₃ with each etchant"], "structures_ang": {"the separate cluster": ["O -1.373 -2.008 1.056", "Si -1.193 -0.834 -0.059", "O -0.459 -1.336 -1.431", "O -2.723 -0.322 -0.278", "O -0.245 0.373 0.488", "Si 1.176 1.127 0.499", "O 1.483 1.993 -0.837", "O 2.341 0.025 0.709", "F 1.125 2.130 1.755", "H -0.593 -2.498 1.358", "H -0.848 -2.066 -1.935", "H -2.898 0.391 -0.910", "H 0.929 2.752 -1.075", "H 3.277 0.275 0.660"], "the reactants' complex": ["O 1.552 -1.107 -1.394", "Si 2.007 0.374 -0.898", "O 1.387 1.584 -1.806", "O 3.630 0.377 -1.037", "O 1.560 0.598 0.659", "Si 0.503 0.913 1.839", "O -0.757 1.781 1.312", "O 0.088 -0.415 2.666", "F 1.269 1.820 2.924", "O -1.310 1.398 -1.285", "O -1.670 -2.055 1.414", "O -1.152 -1.318 -1.189", "H 0.579 -1.295 -1.360", "H 0.407 1.687 -1.759", "H 4.123 1.178 -0.808", "H -1.033 1.711 0.359", "H -0.555 -1.045 2.252", "H -1.438 0.419 -1.349", "H -2.067 1.812 -1.726", "H -1.525 -3.000 1.587", "H -2.586 -1.886 1.689", "H -1.392 -1.632 -0.283", "H -1.621 -1.900 -1.806"], "saddle 1": ["O -2.284 -0.644 0.460", "Si -1.047 -0.580 1.519", "O -0.143 -1.938 1.564", "O -1.806 -0.403 2.958", "O -0.062 0.676 1.202", "Si 0.437 1.898 0.251", "O 2.057 2.136 0.140", "O -0.571 2.363 -0.966", "F 0.169 3.151 1.293", "O 2.105 -1.796 0.013", "O -1.551 -0.655 -2.179", "O 0.873 0.314 -1.279", "H -2.076 -0.666 -0.505", "H 0.690 -1.952 1.035", "H -1.275 -0.462 3.765", "H 2.531 1.595 -0.508", "H -1.077 3.170 -0.784", "H 2.913 -1.541 0.488", "H 2.346 -2.590 -0.492", "H -2.047 -0.055 -2.760", "H -1.570 -1.517 -2.625", "H 0.050 -0.038 -1.692", "H 1.339 -0.467 -0.899"], "intermediate 1": ["O -1.686 -0.734 3.003", "Si -0.989 -0.772 1.522", "O -2.150 -1.178 0.443", "O 0.170 -1.909 1.687", "O -0.343 0.657 1.123", "Si 0.522 1.707 0.201", "O 2.179 1.632 0.304", "O -0.300 2.533 -0.985", "F 0.399 2.975 1.321", "O 2.081 -1.782 -0.304", "O -1.576 -0.484 -2.171", "O 0.763 0.386 -1.184", "H -2.510 -0.236 3.107", "H -2.011 -0.948 -0.504", "H 0.889 -1.932 1.015", "H 2.550 2.216 0.981", "H -0.660 3.381 -0.685", "H 2.995 -1.609 -0.023", "H 2.134 -2.549 -0.897", "H -2.128 0.205 -2.576", "H -1.560 -1.214 -2.811", "H -0.067 0.070 -1.633", "H 1.297 -0.416 -0.937"], "saddle 2": ["O -0.151 0.421 1.625", "Si -0.825 0.887 0.200", "O -1.147 2.485 0.382", "O -2.231 0.099 -0.122", "O 0.258 0.564 -0.940", "Si 0.629 -0.590 -2.173", "O 1.016 0.582 -3.298", "O -0.907 -1.267 -2.081", "F 1.112 -1.789 -3.303", "O 2.126 -0.781 1.221", "O -1.346 0.855 3.962", "O 1.886 -1.206 -1.141", "H -0.608 0.590 2.495", "H -1.694 2.919 -0.291", "H -2.086 -0.569 -0.830", "H 0.872 1.478 -2.960", "H -1.055 -2.027 -2.662", "H 2.185 -1.624 1.703", "H 2.020 -1.007 0.042", "H -1.465 1.802 4.140", "H -2.244 0.487 3.984", "H 1.265 -0.339 1.509", "H 2.388 -1.972 -1.463"], "intermediate 2": ["O 3.098 -0.210 -1.268", "Si 1.812 0.640 -0.716", "O 1.863 1.967 -1.675", "O 2.035 1.060 0.880", "O 0.448 -0.175 -0.721", "Si -1.242 -0.238 -1.049", "O -1.276 -1.834 -0.489", "O -1.000 0.155 -2.657", "F -2.967 -0.309 -1.327", "O -1.522 0.982 0.117", "O -0.239 -1.921 2.055", "O -0.146 0.620 2.228", "H 3.292 -1.067 -0.861", "H 1.160 2.627 -1.581", "H 2.795 1.603 1.140", "H -2.159 -2.230 -0.523", "H -1.823 0.202 -3.165", "H 0.769 0.850 1.869", "H -2.457 1.211 0.232", "H -0.173 -0.414 2.282", "H -0.623 -2.001 1.144", "H -0.774 0.843 1.438", "H -0.870 -2.361 2.646"], "saddle 3": ["O 1.764 -0.778 -2.044", "Si 1.596 -1.160 -0.465", "O 1.485 -2.766 -0.164", "O 2.992 -0.628 0.188", "O 0.330 -0.349 0.225", "Si -1.435 -0.441 -0.285", "O -1.819 -0.677 1.319", "O -0.962 -1.706 -1.273", "F -3.068 -0.566 -0.789", "O -0.109 3.183 0.490", "O 0.850 1.265 1.941", "O -1.312 1.134 -0.858", "H 0.995 -0.950 -2.609", "H 0.625 -3.159 -0.386", "H 3.198 -0.842 1.110", "H -2.771 -0.745 1.483", "H -1.656 -2.091 -1.826", "H 0.535 2.120 1.495", "H 0.558 3.620 -0.063", "H 0.299 1.134 2.731", "H 0.583 0.427 1.119", "H -0.540 2.511 -0.095", "H -2.138 1.463 -1.243"], "intermediate 3": ["O -0.840 2.748 0.958", "Si -1.053 1.138 1.100", "O -2.650 0.821 1.094", "O -0.319 0.635 2.448", "O -0.330 0.410 -0.231", "Si -0.355 -1.412 -0.821", "O -1.499 -1.625 0.366", "O -0.776 -0.800 -2.304", "F -0.386 -3.030 -1.321", "O 2.075 -0.425 2.006", "O 1.263 -1.449 -0.407", "O 1.142 1.904 -1.685", "H -1.325 3.236 0.275", "H -2.842 -0.121 0.933", "H 0.607 0.266 2.360", "H -1.830 -2.529 0.466", "H -0.856 -1.471 -2.997", "H 2.764 0.243 1.869", "H 1.885 -0.792 1.109", "H 1.701 -2.291 -0.601", "H 2.005 2.068 -1.272", "H 0.273 1.007 -0.814", "H 1.346 1.468 -2.529"], "saddle 4": ["O -1.516 2.686 0.817", "Si -1.217 1.086 0.956", "O -2.644 0.296 1.015", "O -0.303 0.918 2.285", "O -0.393 0.498 -0.360", "Si -0.217 -1.558 -1.148", "O -1.250 -1.877 0.097", "O -0.806 -0.881 -2.519", "F -0.063 -3.083 -1.755", "O 1.970 -0.406 1.826", "O 1.364 -1.297 -0.737", "O 1.631 1.922 -1.199", "H -2.175 2.980 0.169", "H -2.539 -0.647 0.775", "H 0.550 0.408 2.188", "H -1.528 -2.802 0.186", "H -1.050 0.054 -2.458", "H 2.094 -1.188 2.386", "H 1.814 -0.761 0.920", "H 1.977 -1.999 -1.006", "H 0.388 1.052 -0.680", "H 2.425 1.723 -0.678", "H 1.487 2.875 -1.079"], "the products' complex": ["O -2.814 -0.361 -2.121", "Si -1.482 -0.617 -1.208", "O -0.678 -1.883 -1.854", "O -0.518 0.707 -1.330", "O -1.906 -0.875 0.346", "Si 2.448 -0.776 0.023", "O 1.616 -2.154 -0.300", "O 2.142 0.269 -1.173", "F 4.022 -1.077 -0.063", "O -0.303 0.459 2.106", "O 2.207 -0.249 1.530", "O -0.728 2.662 0.533", "H -3.507 -1.038 -2.153", "H 0.146 -2.142 -1.385", "H -0.551 0.530 3.040", "H 1.510 -2.819 0.398", "H 1.192 0.502 -1.333", "H -0.449 1.352 1.710", "H -1.353 -0.470 1.061", "H -1.572 3.137 0.609", "H 1.286 0.019 1.805", "H -0.049 3.354 0.466", "H -0.656 1.468 -0.708"], "saddle 5": ["O 1.237 -0.639 1.884", "Si -0.120 -1.020 1.043", "O 0.014 -2.603 0.643", "O -1.388 -0.718 2.037", "O -0.114 -0.037 -0.270", "Si -1.496 0.005 -1.610", "O -2.194 -1.212 -0.699", "O -0.359 -0.376 -2.764", "F -2.725 0.011 -2.760", "O -1.784 1.598 -1.230", "O 2.718 1.676 1.630", "O 1.649 1.550 -0.724", "H 1.478 -1.171 2.657", "H -0.712 -2.961 0.108", "H -2.262 -0.837 1.632", "H -3.033 -1.560 -1.036", "H 0.530 -0.556 -2.428", "H 2.378 2.401 2.177", "H -1.253 1.951 -0.503", "H 2.142 1.703 0.151", "H 2.287 1.167 -1.350", "H 0.801 0.748 -0.491", "H 2.208 0.878 1.903"]}, "run_times": ["search by a learned potential (OrbMol-v2) plus a model of solvation, 3 runs (9 to 23 atoms): 110 to 1,326 s each on 16 vCPUs (AMD EPYC, Intel Xeon).", "convergence of saddles, with the descents to their ends, by B3LYP-D4 in C-PCM water, in PySCF, 7 runs (23 atoms): 418 to 717 s each on 8 vCPUs (AMD EPYC, Intel Xeon).", "relaxation of the lowest candidates by B3LYP-D4 in C-PCM water, in PySCF, 6 runs (14 to 23 atoms): 249 to 388 s each on 8 vCPUs (AMD EPYC, Intel Xeon).", "vibrations by B3LYP-D4 in C-PCM water, in PySCF, 11 runs (14 to 23 atoms): 184 to 887 s each on 16 vCPUs (AMD EPYC, Intel Xeon).", "def2-TZVPD single points in PySCF, in four functionals in SMD water, and in ωB97M-V also in C-PCM and a vacuum, 17 runs (3 to 23 atoms): 18 to 1,069 s each on 4 vCPUs (AMD EPYC, Intel Xeon).", "relaxation of the lowest candidates by B3LYP-D4 in C-PCM water, in PySCF, 4 runs (3 to 9 atoms): 17 to 83 s each on 4 vCPUs (AMD EPYC).", "vibrations by B3LYP-D4 in C-PCM water, in PySCF, 4 runs (3 to 9 atoms): 7 to 67 s each on 4 vCPUs (AMD EPYC, Intel Xeon).", "search by a learned potential (OrbMol-v2) plus a model of solvation, 3 runs (3 to 9 atoms): 10 to 208 s each on 4 vCPUs (AMD EPYC)."]}